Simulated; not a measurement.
{"formula": "Y5Ga2As", "space_group": "I4/mcm", "property": "electric field gradients and quadrupole couplings", "method": {"name": "r²SCAN", "program": "dft", "known_error": "In our tests on 74 crystals, none a known magnet or with a U, 83 quadrupole couplings lay typically 10% from the measured ones, but small ones can be far off, and in four salts with nearly degenerate d orbitals Fe's Mössbauer splittings were mostly 1.6 to 3 times too large."}, "notes": ["The gradients are for atoms at rest. Vzz is the tensor's principal value of largest size. A coupling is the size of eQVzz/h, for the isotope's tabulated quadrupole moment Q (Stone, IAEA, INDC(NDS)-0833, 2021). A site's number counts its element's sites in the structure's order.", "The gradients are those of the magnetic state, whose order, uneven filling of the orbitals or slight distortion can give a site a gradient or an asymmetry that the structure's symmetry forbids. Where it makes a site's atoms differ, the largest is given. An NQR line leaves out the hyperfine field of that order, which would split it."], "caution": "Some of these results are doubtful; see the notes after them.", "structure": {"cell": {"a": 8.015, "c": 12.507}, "sites": [["Y", "4c", 0, 0, 0], ["Y", "16l", 0.1577, 0.6577, 0.1459], ["Ga", "8h", 0.3569, 0.8569, 0], ["As", "4a", 0, 0, 0.25]], "relaxed_in": "r²SCAN", "starting_structure": "a guess, made by putting other elements into a known structure and scaling its cell"}, "values": {"sites": {"Y1": {"Vzz_1e21_V_per_m2": 12.0, "asymmetry": 0.0}, "Y2": {"Vzz_1e21_V_per_m2": -5.75, "asymmetry": 0.01}, "Ga": {"Vzz_1e21_V_per_m2": -5.56, "asymmetry": 0.1, "isotope": "69Ga", "quadrupole_coupling_size_MHz": 23.0, "highest_NQR_line_MHz": 11.5}, "As": {"Vzz_1e21_V_per_m2": -5.3, "asymmetry": 0.0, "Vzz_axis": "along c (towards a neighbouring Y)", "isotope": "75As", "quadrupole_coupling_size_MHz": 39.9, "highest_NQR_line_MHz": 19.9}}}, "ground_state": {"method": "r²SCAN", "program": "dft", "energy_above_hull_meV_per_atom": 85, "magnetic_order": "ferromagnetic", "kind_of_order_is_decided_in_this_method": false}, "notes_on_the_results": {"notes": ["By Löwdin's projections, As's p orbital along the axis of Vzz holds 1.37 electrons, and the two across it 1.32 each on average. These counts move charge from anions to cations, so they compare only between sites with like neighbours, and to about 0.03 electron. In our tests an imbalance of under 0.2 electron followed the gradient poorly.", "At Y1, Y2 and Ga, a coarser mesh of k-points may change the gradient by up to a quarter, or by 0.04 × 10²¹ V/m² where it is small.", "The remaining notes are on the crystal's structure and ground state.", "The magnetic order is undecided, since the lowest states are too close to rank with confidence. DFT often gives a metal weak moments that the real one lacks, so this one's may not be real."]}, "run_times": {"this_property": ["r²SCAN single point with electric field gradients, 2 runs (16 atoms, spin-polarised): 57 s (6×6×6 k-mesh) and 1.8 min (8×8×8 k-mesh) on 16 vCPUs (Intel Xeon).", "r²SCAN single point (16 atoms, 6×6×6 k-mesh, spin-polarised): 66 s on 16 vCPUs (Intel Xeon).", "Together these used 61 vCPU-minutes."]}}